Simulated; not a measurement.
{"series": "the step H in the O vacancy + H on a nearby anion → the vacancy + H₂, in a cell of charge +2, at the O vacancy of amorphous InGaZn₄O₇ in a stack of amorphous Al₂O₃ on amorphous InGaZn₄O₇, by its depth at interface 1, amorphous InGaZn₄O₇ under amorphous Al₂O₃", "what_changes": "its depth, and with it the local bonds and strain, which differ from site to site", "about": "These values are gathered from the members' own records, and the series may have further members that aren't given here. A pair of members is compared in the methods that have both. The methods disagree on it if two put it in opposite orders, each by more than any stated margin, and it's otherwise too close to tell if one is within that margin. Signs are counted likewise. A percentage is null where the mean size is within the margin. Agreement between methods doesn't show that they're right.", "quantities": [{"quantity": "the barrier from the start, in eV", "methods_and_checks": ["Plane-wave PAW DFT, with waves that fade out about a cutoff of 510 eV and end at 561, the one k-point (¼, ¼, ¼) and 0.01 eV of Gaussian smearing. A learned potential proposed each route, and r²SCAN and HSE06 each relaxed its ends and its elastic band, unless a member's note says otherwise. The other hybrids are single points on HSE06's path, and the other functionals on r²SCAN's. Each member has its own lowest route, so the partner atoms can differ, as well as what the series changes. A route has a start and an end. Each is this route's own local minimum, with the reactants or the products side by side, and their lowest form can lie well under it. Against 10 measured activation energies of H₂'s reaction with dangling bonds and of the H's loss, with zero-point terms, HSE06 was 0.35 eV off on average (16% of their size). That missed our marks, but beat predicting no change between like cases. The others' mean misses were: HISS 0.36 eV (17%), r²SCAN 0.39 eV (18%). At the Si and Ge of a channel, its barriers counted from H₂ in the gas were on average 0.33 eV too low (21%), and its energies to free an H atom 0.48 eV too high (18%). Some of the measured barriers count from H₂ dissolved in the oxide, which could move that first error by 0.1 eV (6%) either way. Those are all in Si, SiGe, SiC or SiO₂, and no other material's, passivant's or step's energy was checked."], "members": [{"member": "at a depth of -0.2 Å (O215, which was bonded to two Zn, one Al and one Ga)", "note": "The two paths differ in whether Zn38–O77, Al168–O232, Ga3–O77, Zn38–O269, O87–Al192, O101–Al146 and Zn63–O142 change, so some of the functionals' spread may come from that.", "HSE06": 1.61, "HISS": 1.83, "r²SCAN": 1.43}, {"member": "at a depth of 1.0 Å (O248, which was bonded to two Ga and one Al)", "note": "The two paths differ in whether Zn64–O90 changes, so some of the functionals' spread may come from that.", "HISS": 1.0}, {"member": "at a depth of 2.2 Å (O123, which was bonded to four Zn)", "note": "In r²SCAN another route's start, with the reactants placed otherwise, lies 0.45 eV under this one's, so the barrier from there is that much higher. The two paths differ in whether Ga3–O77, Ga4–O114 and Zn52–O77 change, so some of the functionals' spread may come from that.", "HSE06": 1.4, "HISS": 1.43, "r²SCAN": 1.31}, {"member": "at a depth of 6.4 Å (O90, which was bonded to two Zn, one Ga and one In)", "note": "In HSE06 the end lies under 0.03 eV below the top, and so is hardly a minimum. In r²SCAN the program warned that the band's barrier is doubtful. In r²SCAN no point of the path is higher than its end, which stands for the top. In r²SCAN another route's end, with the products placed otherwise, lies 0.25 eV under this one's, so the barrier from there is that much higher.", "HSE06": 1.22, "HISS": 1.31, "r²SCAN": 1.11}]}, {"quantity": "the reverse barrier, in eV", "methods_and_checks": ["Plane-wave PAW DFT, with waves that fade out about a cutoff of 510 eV and end at 561, the one k-point (¼, ¼, ¼) and 0.01 eV of Gaussian smearing. A learned potential proposed each route, and r²SCAN and HSE06 each relaxed its ends and its elastic band, unless a member's note says otherwise. The other hybrids are single points on HSE06's path, and the other functionals on r²SCAN's. Each member has its own lowest route, so the partner atoms can differ, as well as what the series changes. A route has a start and an end. Each is this route's own local minimum, with the reactants or the products side by side, and their lowest form can lie well under it. Against 10 measured activation energies of H₂'s reaction with dangling bonds and of the H's loss, with zero-point terms, HSE06 was 0.35 eV off on average (16% of their size). That missed our marks, but beat predicting no change between like cases. The others' mean misses were: HISS 0.36 eV (17%), r²SCAN 0.39 eV (18%). At the Si and Ge of a channel, its barriers counted from H₂ in the gas were on average 0.33 eV too low (21%), and its energies to free an H atom 0.48 eV too high (18%). Some of the measured barriers count from H₂ dissolved in the oxide, which could move that first error by 0.1 eV (6%) either way. Those are all in Si, SiGe, SiC or SiO₂, and no other material's, passivant's or step's energy was checked."], "members": [{"member": "at a depth of -0.2 Å (O215, which was bonded to two Zn, one Al and one Ga)", "note": "The two paths differ in whether Zn38–O77, Al168–O232, Ga3–O77, Zn38–O269, O87–Al192, O101–Al146 and Zn63–O142 change, so some of the functionals' spread may come from that.", "HSE06": 0.25, "HISS": 0.32, "r²SCAN": 0.24}, {"member": "at a depth of 1.0 Å (O248, which was bonded to two Ga and one Al)", "note": "The two paths differ in whether Zn64–O90 changes, so some of the functionals' spread may come from that.", "HSE06": 0.6, "HISS": 0.66, "r²SCAN": 0.56}, {"member": "at a depth of 2.2 Å (O123, which was bonded to four Zn)", "note": "In r²SCAN another route's start, with the reactants placed otherwise, lies 0.45 eV under this one's, so the barrier from there is that much higher. The two paths differ in whether Ga3–O77, Ga4–O114 and Zn52–O77 change, so some of the functionals' spread may come from that.", "HSE06": 0.32, "HISS": 0.41, "r²SCAN": 0.25}, {"member": "at a depth of 6.4 Å (O90, which was bonded to two Zn, one Ga and one In)", "note": "In HSE06 the end lies under 0.03 eV below the top, and so is hardly a minimum. In r²SCAN the program warned that the band's barrier is doubtful. In r²SCAN no point of the path is higher than its end, which stands for the top. In r²SCAN another route's end, with the products placed otherwise, lies 0.25 eV under this one's, so the barrier from there is that much higher.", "HSE06": 0.01, "HISS": 0.02, "r²SCAN": 0.0}], "agreement": {"margin": 0.05, "all methods": {"on_each_member's_sign": {"agree": 3, "disagree": 0, "too_close_to_tell": 1}, "on_each_pair's_order": {"agree": 5, "disagree": 0, "too_close_to_tell": 1}}, "HISS against HSE06": {"on_each_member's_sign": {"agree": 3, "disagree": 0, "too_close_to_tell": 1}, "on_each_pair's_order": {"agree": 6, "disagree": 0}, "mean_difference": 0.0575, "mean_absolute_difference_as_percent_of_the_mean_size": 19.5, "mean_absolute_difference_in_changes_between_members_as_percent_of_their_mean_size": 13.6}, "r²SCAN against HSE06": {"on_each_member's_sign": {"agree": 3, "disagree": 0, "too_close_to_tell": 1}, "on_each_pair's_order": {"agree": 5, "disagree": 0, "too_close_to_tell": 1}, "mean_difference": -0.0325, "mean_absolute_difference_as_percent_of_the_mean_size": 11.0, "mean_absolute_difference_in_changes_between_members_as_percent_of_their_mean_size": 11.4}}}, {"quantity": "the reaction energy, in eV", "methods_and_checks": ["Plane-wave PAW DFT, with waves that fade out about a cutoff of 510 eV and end at 561, the one k-point (¼, ¼, ¼) and 0.01 eV of Gaussian smearing. A learned potential proposed each route, and r²SCAN and HSE06 each relaxed its ends and its elastic band, unless a member's note says otherwise. The other hybrids are single points on HSE06's path, and the other functionals on r²SCAN's. Each member has its own lowest route, so the partner atoms can differ, as well as what the series changes. A route has a start and an end. Each is this route's own local minimum, with the reactants or the products side by side, and their lowest form can lie well under it. Against 10 measured activation energies of H₂'s reaction with dangling bonds and of the H's loss, with zero-point terms, HSE06 was 0.35 eV off on average (16% of their size). That missed our marks, but beat predicting no change between like cases. The others' mean misses were: HISS 0.36 eV (17%), r²SCAN 0.39 eV (18%). At the Si and Ge of a channel, its barriers counted from H₂ in the gas were on average 0.33 eV too low (21%), and its energies to free an H atom 0.48 eV too high (18%). Some of the measured barriers count from H₂ dissolved in the oxide, which could move that first error by 0.1 eV (6%) either way. Those are all in Si, SiGe, SiC or SiO₂, and no other material's, passivant's or step's energy was checked."], "members": [{"member": "at a depth of -0.2 Å (O215, which was bonded to two Zn, one Al and one Ga)", "note": "The two paths differ in whether Zn38–O77, Al168–O232, Ga3–O77, Zn38–O269, O87–Al192, O101–Al146 and Zn63–O142 change, so some of the functionals' spread may come from that.", "HSE06": 1.36, "HISS": 1.51, "r²SCAN": 1.19}, {"member": "at a depth of 1.0 Å (O248, which was bonded to two Ga and one Al)", "note": "The two paths differ in whether Zn64–O90 changes, so some of the functionals' spread may come from that."}, {"member": "at a depth of 2.2 Å (O123, which was bonded to four Zn)", "note": "In r²SCAN another route's start, with the reactants placed otherwise, lies 0.45 eV under this one's, so the barrier from there is that much higher. The two paths differ in whether Ga3–O77, Ga4–O114 and Zn52–O77 change, so some of the functionals' spread may come from that.", "HSE06": 1.09, "HISS": 1.02, "r²SCAN": 1.06}, {"member": "at a depth of 6.4 Å (O90, which was bonded to two Zn, one Ga and one In)", "note": "In HSE06 the end lies under 0.03 eV below the top, and so is hardly a minimum. In r²SCAN the program warned that the band's barrier is doubtful. In r²SCAN no point of the path is higher than its end, which stands for the top. In r²SCAN another route's end, with the products placed otherwise, lies 0.25 eV under this one's, so the barrier from there is that much higher.", "HSE06": 1.21, "HISS": 1.29, "r²SCAN": 1.11}]}]}